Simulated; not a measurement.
{"series": "Sn adatoms on metals' fcc (110) faces", "what_changes": "the substrate's metal", "about": "These values are gathered from the members' own records, and the series may have further members that aren't given here. A pair of members is compared in the methods that have both. The methods disagree on it if two put it in opposite orders, each by more than any stated margin, and it's otherwise too close to tell if one is within that margin. Signs are counted likewise. A percentage is null where the mean size is within the margin. Agreement between methods doesn't show that they're right.", "quantities": [{"quantity": "barrier for hopping, in the easiest direction, in eV", "methods_and_checks": ["Plane-wave PAW in the DFT code. Sites and paths were searched on a learned potential that was corrected to each member's first method, and were converged in every semilocal one, while any hybrid's values are single points. A barrier for hopping is the highest saddle on the lowest route that was found from the adatom's lowest site to a copy of it, less that site's energy. On flat faces, mostly of metals, r²SCAN+rVV10's barriers have a median error of 26% against 87 measurements, which misses our mark of 20%."], "members": [{"member": "Cu(110)", "r²SCAN+rVV10": 0.262, "PBEsol": 0.262, "RPBE": 0.227}, {"member": "Rh(110)", "note": "Its own record lists a doubt.", "PBEsol": 0.447, "r²SCAN+rVV10": 0.394, "RPBE": 0.37}, {"member": "Ag(110)", "r²SCAN+rVV10": 0.284, "PBEsol": 0.305, "RPBE": 0.235}, {"member": "Ir(110)", "note": "Its own record lists a doubt.", "PBEsol": 0.465, "r²SCAN+rVV10": 0.463, "RPBE": 0.376}], "agreement": {"margin": 0.02, "all methods": {"on_each_member's_sign": {"agree": 4, "disagree": 0}, "on_each_pair's_order": {"agree": 4, "disagree": 0, "too_close_to_tell": 2}}, "PBEsol against r²SCAN+rVV10": {"on_each_member's_sign": {"agree": 4, "disagree": 0}, "on_each_pair's_order": {"agree": 5, "disagree": 0, "too_close_to_tell": 1}, "mean_difference": 0.019, "mean_absolute_difference_as_percent_of_the_mean_size": 5.4, "mean_absolute_difference_in_changes_between_members_as_percent_of_their_mean_size": 25.0}, "RPBE against r²SCAN+rVV10": {"on_each_member's_sign": {"agree": 4, "disagree": 0}, "on_each_pair's_order": {"agree": 4, "disagree": 0, "too_close_to_tell": 2}, "mean_difference": -0.0488, "mean_absolute_difference_as_percent_of_the_mean_size": 13.9, "mean_absolute_difference_in_changes_between_members_as_percent_of_their_mean_size": 28.5}}}, {"quantity": "barrier for hopping, in any other direction, in eV", "methods_and_checks": ["Plane-wave PAW in the DFT code. Sites and paths were searched on a learned potential that was corrected to each member's first method, and were converged in every semilocal one, while any hybrid's values are single points. A barrier for hopping is the highest saddle on the lowest route that was found from the adatom's lowest site to a copy of it, less that site's energy. On flat faces, mostly of metals, r²SCAN+rVV10's barriers have a median error of 26% against 87 measurements, which misses our mark of 20%."], "members": [{"member": "Cu(110)", "r²SCAN+rVV10": 1.279, "PBEsol": 1.274, "RPBE": 1.07}, {"member": "Rh(110)", "note": "Its own record lists a doubt.", "PBEsol": 1.352, "r²SCAN+rVV10": 1.291, "RPBE": 1.092}, {"member": "Ag(110)", "r²SCAN+rVV10": 1.222, "PBEsol": 1.245, "RPBE": 1.003}, {"member": "Ir(110)", "note": "Its own record lists a doubt.", "PBEsol": 1.281, "r²SCAN+rVV10": 1.216, "RPBE": 1.009}], "agreement": {"margin": 0.02, "all methods": {"on_each_member's_sign": {"agree": 4, "disagree": 0}, "on_each_pair's_order": {"agree": 3, "disagree": 0, "too_close_to_tell": 3}}, "PBEsol against r²SCAN+rVV10": {"on_each_member's_sign": {"agree": 4, "disagree": 0}, "on_each_pair's_order": {"agree": 3, "disagree": 0, "too_close_to_tell": 3}, "mean_difference": 0.036, "mean_absolute_difference_as_percent_of_the_mean_size": 3.1, "mean_absolute_difference_in_changes_between_members_as_percent_of_their_mean_size": 87.9}, "RPBE against r²SCAN+rVV10": {"on_each_member's_sign": {"agree": 4, "disagree": 0}, "on_each_pair's_order": {"agree": 4, "disagree": 0, "too_close_to_tell": 2}, "mean_difference": -0.208, "mean_absolute_difference_as_percent_of_the_mean_size": 16.7, "mean_absolute_difference_in_changes_between_members_as_percent_of_their_mean_size": 22.0}}}, {"quantity": "barrier for exchange with a surface atom, in eV", "methods_and_checks": ["Plane-wave PAW in the DFT code. Sites and paths were searched on a learned potential that was corrected to each member's first method, and were converged in every semilocal one, while any hybrid's values are single points. In an exchange the adatom takes a surface atom's place, and that atom becomes the adatom. On flat faces, mostly of metals, r²SCAN+rVV10's barriers have a median error of 26% against 87 measurements, which misses our mark of 20%."], "members": [{"member": "Cu(110)", "r²SCAN+rVV10": 0.339, "PBEsol": 0.335, "RPBE": 0.292}, {"member": "Rh(110)", "note": "Its own record lists a doubt.", "PBEsol": 0.943, "r²SCAN+rVV10": 0.771, "RPBE": 0.817}, {"member": "Ag(110)", "r²SCAN+rVV10": 0.285, "PBEsol": 0.317, "RPBE": 0.226}, {"member": "Ir(110)", "note": "Its own record lists a doubt.", "PBEsol": 1.364, "r²SCAN+rVV10": 1.268, "RPBE": 1.2}], "agreement": {"margin": 0.02, "all methods": {"on_each_member's_sign": {"agree": 4, "disagree": 0}, "on_each_pair's_order": {"agree": 5, "disagree": 0, "too_close_to_tell": 1}}, "PBEsol against r²SCAN+rVV10": {"on_each_member's_sign": {"agree": 4, "disagree": 0}, "on_each_pair's_order": {"agree": 5, "disagree": 0, "too_close_to_tell": 1}, "mean_difference": 0.074, "mean_absolute_difference_as_percent_of_the_mean_size": 11.4, "mean_absolute_difference_in_changes_between_members_as_percent_of_their_mean_size": 17.5}, "RPBE against r²SCAN+rVV10": {"on_each_member's_sign": {"agree": 4, "disagree": 0}, "on_each_pair's_order": {"agree": 6, "disagree": 0}, "mean_difference": -0.032, "mean_absolute_difference_as_percent_of_the_mean_size": 8.3, "mean_absolute_difference_in_changes_between_members_as_percent_of_their_mean_size": 10.5}}}, {"quantity": "adsorption energy, in eV", "methods_and_checks": ["Plane-wave PAW in the DFT code. Sites and paths were searched on a learned potential that was corrected to each member's first method, and were converged in every semilocal one, while any hybrid's values are single points. An adsorption energy is from the clean slab and the free atom, and is negative where the atom binds. Against 26 measured adsorption energies of metal atoms, nearly all on metals, r²SCAN+rVV10's median error is 26% (0.53 eV; always guessing the measured median gives 15%), and it binds too strongly in 21. That misses our mark of 10%."], "members": [{"member": "Cu(110)", "r²SCAN+rVV10": -4.417, "PBEsol": -4.521, "RPBE": -3.494}, {"member": "Rh(110)", "note": "Its own record lists a doubt.", "PBEsol": -5.785, "r²SCAN+rVV10": -5.559, "RPBE": -4.663}, {"member": "Ag(110)", "r²SCAN+rVV10": -3.848, "PBEsol": -4.046, "RPBE": -2.957}, {"member": "Ir(110)", "note": "Its own record lists a doubt.", "PBEsol": -5.986, "r²SCAN+rVV10": -5.892, "RPBE": -4.867}], "agreement": {"margin": 0.02, "all methods": {"on_each_member's_sign": {"agree": 4, "disagree": 0}, "on_each_pair's_order": {"agree": 6, "disagree": 0}}, "PBEsol against r²SCAN+rVV10": {"on_each_member's_sign": {"agree": 4, "disagree": 0}, "on_each_pair's_order": {"agree": 6, "disagree": 0}, "mean_difference": -0.155, "mean_absolute_difference_as_percent_of_the_mean_size": 3.2, "mean_absolute_difference_in_changes_between_members_as_percent_of_their_mean_size": 6.7}, "RPBE against r²SCAN+rVV10": {"on_each_member's_sign": {"agree": 4, "disagree": 0}, "on_each_pair's_order": {"agree": 6, "disagree": 0}, "mean_difference": 0.934, "mean_absolute_difference_as_percent_of_the_mean_size": 18.9, "mean_absolute_difference_in_changes_between_members_as_percent_of_their_mean_size": 5.9}}}]}